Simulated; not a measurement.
{"formula": "C6H8CoO4", "space_group": "C2/c", "property": "vacancy", "of": {"defect": "O vacancy", "site": ["O", "8f", 0.099, 0.0672, 0.9729], "charge": 0}, "method": {"name": "r²SCAN+rVV10 supercell, relaxed in a fixed cell", "program": "dft", "known_error": "In 25 pure metals the vacancy's energy was 0.3 eV from the measured one on average and up to 1.1 eV off, and O's in twelve oxides 0.8 eV and up to 1.9; no alloy or metallic compound was checked, and of magnetic compounds only two oxides, whose O vacancies were 0.3 and 0.9 eV too high."}, "notes": ["It is in a ferromagnetic supercell of 114 atoms that repeats every 10.9 Å.", "In the compound the chemical potential of O is at most its element's, and wherever it is lower, the vacancy costs less by as much.", "Only the neutral defect was calculated, though in a crystal with a gap a charged one may cost less.", "An element's sites are numbered in the order in which the structure lists them.", "The remaining notes are on the crystal's structure and ground state.", "Without a U, the gap in r²SCAN+rVV10 of a compound with moments on an open d shell can be several times too narrow.", "r²SCAN+rVV10 can choose the wrong magnetic order, or give one to a crystal that really has none."], "caution": "The crystal's structure or ground state is in some doubt; see the notes after the results.", "values": {"formation_energy_with_its_atom_put_in_its_element_eV": 4.87, "the_same_with_no_atom_moved_eV": 5.29, "element_as": "O₂ molecules", "change_of_net_moment_muB": 0.0}, "structure": {"cell": {"a": 13.325, "b": 11.47, "c": 4.673, "beta": 109.17}, "sites": [["Co", "4e", 0, 0.0685, 0.25], ["H", "8f", 0.0775, 0.3452, 0.1387], ["H", "8f", 0.1156, 0.395, 0.8295], ["H", "8f", 0.1992, 0.4202, 0.2073], ["H", "8f", 0.2287, 0.2047, 0.2817], ["C", "8f", 0.1258, 0.1562, 0.8491], ["C", "8f", 0.1447, 0.3578, 0.0572], ["C", "8f", 0.2018, 0.2422, 0.0545], ["O", "8f", 0.099, 0.0672, 0.9729], ["O", "8f", 0.0936, 0.1755, 0.5695]], "relaxed_in": "r²SCAN+rVV10", "starting_structure": "a measured one from the Crystallography Open Database"}, "ground_state": {"method": "r²SCAN+rVV10", "program": "dft", "energy_above_hull_meV_per_atom": 110, "magnetic_order": "ferromagnetic", "kind_of_order_is_decided_in_this_method": false}, "notes_on_the_results": {"notes": ["Of the sites that DFT relaxed, the cheapest is O1.", "Relaxing moves the nearest atom, C, by 0.31 Å inwards. The distances that shorten by 0.4 Å or more, to under 3.6 Å, are 1 C–Co from 3.06 to 2.23 Å, 1 C–Co from 3.70 to 3.11 Å, 1 Co–O from 3.97 to 3.21 Å, 1 C–Co from 4.08 to 3.54 Å, 1 Co–H from 3.43 to 3.00 Å and 1 C–O from 3.98 to 3.49 Å.", "The crystal's gap in r²SCAN+rVV10 is 1.39 eV, and the vacancy leaves no level deep in it, and no free electrons or holes. Its empty levels lie down to about 0.3 eV under the conduction band, and its filled levels lie up to about 0.1 eV above the valence band, so any electrons that it frees lie there or lower.", "A learned potential (PET-OMat) gave DFT its first guesses, and found no other low minimum by pushing the atoms around this vacancy. From the undistorted crystal, DFT reached the same energy. Also relaxed: O2, 0.06 eV higher (its largest move is H's 0.77 Å and its shortest new contact is C–Co at 2.18 Å).", "The remaining notes are on the crystal's structure and ground state.", "The magnetic order is undecided, since the lowest states are too close to rank with confidence."]}, "run_times": {"this_property": ["The learned potential PET-OMat, relaxations of a supercell with a vacancy (113 atoms, 2 defect positions): 8.3 min on 16 vCPUs (AMD EPYC).", "r²SCAN+rVV10 relaxation in a fixed cell, 5 runs (9 k-points, spin-polarised): from 76 s (114 atoms, 6 steps) to 2.4 min (113 atoms, 10 steps) on 16 vCPUs, summing to 9.4 min.", "r²SCAN+rVV10 single point, 6 runs (spin-polarised): from 10 s (38 atoms, 27 k-points) to 83 s (113 atoms, 16 k-points) on 16 vCPUs (AMD EPYC), summing to 4.3 min.", "Together these used 5.9 vCPU-hours.", "Its runs, timed or not, include those on the perfect crystal, but not any shared ones behind its element's energy."]}}